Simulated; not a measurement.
{"formula": "WMnB", "space_group": "C2/m", "property": "magnetic ground state among collinear orders", "method": {"name": "r²SCAN", "program": "dft", "known_error": "On metals of V to Ni other than oxides and halides in our tests, it told rightly whether a magnet has a net moment or is an antiferromagnet in 82 of 96, made strong magnets' net moments 14% too large on average, and gave moments to 13 of 22 that have no magnetic order. Its competing phases and elements may have used any of our builds. Put on one zero, their energies agreed within 0.13 meV per atom in nine of ten, but about one magnetic run in fifty ended in another state."}, "notes": ["The moments are spins alone, and a site's is that within a sphere whose radius is about 0.4 of its atom's shortest bond.", "The values with spin–orbit coupling rest on a further run, with no atom moved and the spins started along c. All the others leave it out.", "Plain r²SCAN's moments in the antiferromagnetic metals that we tested were about right where the measured ones are large, but 1 to 2 μB too high where those are about 2 μB or less. Plain r²SCAN also gives moments, small or large, to many metals that have no magnetic order."], "caution": "Some of these results are doubtful; see the notes after them.", "structure": {"cell": {"a": 10.077, "b": 3.077, "c": 4.355, "beta": 98.69}, "sites": [["W", "4i", 0.1434, 0, 0.3446], ["Mn", "4i", 0.4204, 0, 0.2017], ["B", "4i", 0.2322, 0, 0.8816]], "relaxed_in": "r²SCAN", "starting_structure": "a calculated one from the Alexandria database"}, "values": {"magnetic_order": "antiferromagnetic", "kind_of_order_is_decided_in_this_method": true, "net_moment_μB_per_formula_unit": 0.0, "site_moments_μB": {"W": [0.2, -0.2], "Mn": [2.59, -2.59], "B": [0.06, -0.06]}, "with_spin_orbit": {"sizes_of_spin_moments_μB": {"W": 0.2, "Mn": 2.58}}, "without_it_on_the_same_k_points": {"sizes_of_spin_moments_μB": {"W": 0.2, "Mn": 2.59}}, "list_of_orders": [{"order": "the ground state's order (spins opposed in all of the Mn–Mn pairs at 2.55 Å, none at 2.84 Å, none at 3.08 Å and none at 3.93 Å)", "energy_meV_per_magnetic_atom": -184}, {"order": "spins opposed in all of the Mn–Mn pairs at 2.55 Å, none at 2.84 Å, none at 3.08 Å and all at 3.93 Å", "energy_meV_per_magnetic_atom": -108}, {"order": "spins opposed in all of the Mn–Mn pairs at 2.55 Å, all at 2.84 Å, all at 3.08 Å and half at 3.93 Å", "energy_meV_per_magnetic_atom": -103}, {"order": "spins opposed in all of the Mn–Mn pairs at 2.55 Å, all at 2.84 Å, none at 3.08 Å and all at 3.93 Å", "energy_meV_per_magnetic_atom": -52}, {"order": "parallel spins (2.1 μB on Mn)", "energy_meV_per_magnetic_atom": 0}]}, "ground_state": {"method": "r²SCAN", "program": "dft", "energy_above_hull_meV_per_atom": 124}, "notes_on_the_results": {"notes": ["By their coarse meshes of k-points, the list's energies can be several meV off.", "Another structure of this formula, one built by analogy with a form of WFeB, in space group Pnma, lies 120 meV per atom below the crystal.", "Spins are opposed in all of the Mn–Mn pairs at 2.55 Å and in none at 2.84 Å.", "This is the lowest state found from 26 collinear starts. The list's distances and energies, per Mn, are from rougher runs with fewer k-points, on one structure close to the final one. With the two compared states relaxed and with the full k-points, this state lies 110 meV per Mn below parallel spins. The list leaves out further states, from −43 up."]}}